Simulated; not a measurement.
{"formula": "Cu5Mn2O10", "space_group": "P-1", "property": "band gap and magnetic moments under pressure", "method": {"name": "r²SCAN+U (U = 1.7 eV on Mn), from cells of slightly less and more volume with the shape and atoms relaxed, at 0 K", "program": "dft", "known_error": "In our tests of r²SCAN on nine mostly stiff crystals without moments, the gap's dE/d ln V was on average 1.0 eV from the measured one and its dE/dP 7 meV per GPa, though a soft crystal's error per GPa can be many times that, and those tests say nothing of a magnet's slopes."}, "notes": ["The remaining notes are on the crystal's structure and ground state.", "r²SCAN binds monovalent Cu in oxides too weakly against divalent Cu and the metal, by about 0.1 eV for each Cu atom in our test against measurement. So it makes Cu₂O unstable against CuO and Cu, though the real one is stable.", "r²SCAN+U can choose the wrong magnetic order, or give one to a crystal that really has none."], "caution": "Some of these results are doubtful; see the notes after them.", "values": {"gap_slope_with_pressure_meV_per_GPa": 14.7, "gap_slope_with_log_volume_eV": -0.9, "least_direct_gap_slope_with_log_volume_eV": -1.0, "log_moment_slope_with_log_volume": 0.02, "hydrostatic_bulk_modulus_GPa": 61.2}, "structure": {"cell": {"a": 5.219, "b": 5.29, "c": 7.739, "alpha": 91.47, "beta": 97.78, "gamma": 110.62}, "sites": [["Cu", "1a", 0, 0, 0], ["Cu", "2i", 0.2418, 0.1246, 0.6447], ["Cu", "2i", 0.4322, 0.7292, 0.9229], ["Mn", "2i", 0.1392, 0.4481, 0.2928], ["O", "2i", 0.1195, 0.1624, 0.3991], ["O", "2i", 0.1624, 0.4936, 0.7413], ["O", "2i", 0.2333, 0.38, 0.0935], ["O", "2i", 0.3075, 0.0328, 0.8842], ["O", "2i", 0.3876, 0.7243, 0.3872]], "relaxed_in": "r²SCAN+U (U = 1.7 eV on Mn)", "starting_structure": "a calculated one from the Open Quantum Materials Database"}, "ground_state": {"method": "r²SCAN+U", "program": "dft", "energy_above_hull_meV_per_atom": 162, "band_gap_eV": 0.82, "magnetic_order": "antiferromagnetic"}, "notes_on_the_results": {"notes": ["With 2% less and more volume (steps of 0.02 in ln V), and the shape and atoms relaxed, in the same magnetic order, the pressure changes by +1.31 and −1.14 GPa, which is a bulk modulus of 61.2 GPa. Each 1% of volume changes a by 0.26%, b by 0.40% and c by 0.42%, and the angles too.", "The r²SCAN+U gap changes by +17 meV when squeezed and by −19 meV when stretched, so dE/d ln V is −0.90 eV and dE/dP is 14.7 meV per GPa.", "The least direct gap changes by +21 meV when squeezed and by −19 meV when stretched, so its dE/d ln V is −1.00 eV and its dE/dP is 16.3 meV per GPa.", "The integral of the spin density's size, which is 0.49 μB per atom, changes by −0.06% when squeezed and by +0.01% when stretched, so d ln m/d ln V is 0.02.", "A slope of under 1 eV in the volume is within the method's error, so even its sign is unsure.", "The remaining notes are on the crystal's structure and ground state.", "The crystal has moments on Cu, which has no U, and in our tests on such compounds the gap in r²SCAN+U was typically a third of HSE06's."]}, "run_times": {"this_property": ["r²SCAN+U relaxation in a fixed cell, 9 runs (34 atoms, 112 k-points, spin-polarised): from 69 s (2 steps) to 2.8 min (6 steps) on 16 vCPUs (AMD EPYC), summing to 18 min.", "r²SCAN+U single point with band energies, 3 runs (34 atoms, 112 k-points, spin-polarised): from 62 s (bands at 70 k-points) to 99 s (bands at 79 k-points) on 16 vCPUs (AMD EPYC), summing to 4.0 min.", "Together these used 6.0 vCPU-hours."]}}